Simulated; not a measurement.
{"formula": "CaIn2SnBr6", "space_group": "R3", "property": "Bader charges", "method": {"name": "r²SCAN+rVV10, with Bader's analysis of the density", "program": "our DFT code", "known_error": "In our tests on over 100 crystals, our DFT code's and VASP's mean charges of an element differed by 0.01 e in the median, and by about 0.3 e at most, in perchlorates, where our DFT code's match a calculation with all the electrons."}, "notes": ["A Bader charge is not an oxidation state: in a salt it's usually smaller, and in an alloy it also counts how the atoms share the space.", "Our own script averages the atoms' charges, and gives any maximum of the density on a bond between two like atoms of a non-metal or metalloid to those atoms.", "The values leave out spin–orbit coupling.", "The remaining notes are on the crystal's structure and ground state.", "The gap of a halide in r²SCAN+rVV10 is typically 25 to 35% too narrow, by our tests."], "structure": {"cell": {"a": 7.993, "c": 18.933}, "sites": [["Ca", "3a", 0, 0, 0], ["In", "3a", 0, 0, 0.2225], ["In", "3a", 0, 0, 0.7217], ["Sn", "3a", 0, 0, 0.4995], ["Br", "9b", 0.0137, 0.5991, 0.2609], ["Br", "9b", 0.0304, 0.4143, 0.7621]], "relaxed_in": "r²SCAN+rVV10", "starting_structure": "a calculated one from the Alexandria database"}, "values": {"mean_charges_e": {"Ca": 1.56, "In": 0.75, "Sn": 1.23, "Br": -0.72}, "mean_basin_volumes_Å3": {"Ca": 13.8, "In": 34.6, "Sn": 23.6, "Br": 40.4}}, "ground_state": {"method": "r²SCAN+rVV10", "program": "our DFT code", "energy_above_hull_meV_per_atom": 60, "magnetic_order": "none"}, "run_times": {"this_property": ["Our DFT code, r²SCAN+rVV10 single point with Bader charges (10 atoms, 5×5×5 k-mesh): 40 s on 4 vCPUs (Intel Xeon)."]}}